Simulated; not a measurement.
{"formula": "AgZn3GaS5", "space_group": "P1", "property": "point defect", "of": {"defect": "Zn on Ag's site", "site": ["Ag", "1a", 0, 0, 0]}, "method": {"name": "r²SCAN supercell at one k-point, searched from several starting structures in PBEsol, corrected for its size, and set against HSE06's band edges", "program": "VASP 6.6.1, with our DFT code for the band edges and the permittivity, and pydefect 0.10.1 for the correction", "known_error": "This sort of defect wasn't checked systematically, but donors' levels deeper than 0.1 eV were 0.4 eV from measured ones on average, and anion vacancies' 0.6 eV; formation energies were 0.5 eV off for Schottky and Frenkel pairs, nearly all in halides, and a like calculation of neutral oxygen vacancies was 0.8 eV off."}, "notes": ["The remaining notes are on the crystal's structure and ground state.", "r²SCAN puts Cu's and Ag's filled d levels too high, so such a compound's gap is typically 0.6 to 1.1 eV too narrow, and can close."], "caution": "Some of these results are doubtful; see the notes after them.", "structure": {"cell": {"a": 6.339, "b": 6.667, "c": 10.193, "alpha": 70.97, "beta": 90, "gamma": 89.96}, "sites": [["Ag", "1a", 0, 0, 0], ["Ag", "1a", 0.4981, 0.1329, 0.4015], ["Zn", "1a", 0.0056, 0.7866, 0.407], ["Zn", "1a", 0.0064, 0.4077, 0.1982], ["Zn", "1a", 0.497, 0.3434, 0.9973], ["Zn", "1a", 0.5087, 0.9243, 0.8072], ["Zn", "1a", 0.512, 0.5241, 0.6027], ["Zn", "1a", 1.0029, 0.596, 0.8029], ["Ga", "1a", 0.0052, 0.1915, 0.6002], ["Ga", "1a", 0.5057, 0.7268, 0.2027], ["S", "1a", 0.1007, 0.1283, 0.4016], ["S", "1a", 0.1356, 0.5154, 0.6051], ["S", "1a", 0.1349, 0.3567, 1.0011], ["S", "1a", 0.1393, 0.9303, 0.784], ["S", "1a", 0.1457, 0.7206, 0.2161], ["S", "1a", 0.6025, 0.9985, 0.0085], ["S", "1a", 0.6338, 0.6, 0.7976], ["S", "1a", 0.6369, 0.7737, 0.4], ["S", "1a", 0.6377, 0.4181, 0.1877], ["S", "1a", 0.6456, 0.1926, 0.6179]], "relaxed_in": "r²SCAN", "starting_structure": "a calculated one from the Materials Project"}, "values": {"host_band_gap_eV": 2.85, "stable_charges": [1, 0], "transition_levels": [{"charges": "+1/0", "above_valence_band_eV": 2.82, "below_conduction_band_eV": 0.04, "kind": "shallow donor"}], "formation_energy_with_fermi_level_at_valence_band_top_eV": {"+1": -1.22, "0": 1.59, "-1": 4.85}, "formation_energy_with_fermi_level_in_mid_gap_eV": 0.2, "growth_for_these_energies": {"favours_the_defect": "most", "chemical_potentials_from_elements_at_0_K_eV": {"Zn": -1.17, "Ag": 0.0}, "in_equilibrium_with": ["the phases into which the crystal would decompose, in its place", "elemental Ag", "solid AgGaS₂ from the Materials Project", "solid ZnGa₂S₄ from the Materials Project"]}, "opposite_growth": {"chemical_potentials_from_elements_at_0_K_eV": {"Zn": -1.93, "Ag": -0.17}, "in_equilibrium_with": ["the phases into which the crystal would decompose, in its place", "solid ZnS from the Materials Project", "solid AgS₂ (structure by analogy)", "solid Ag₂S from the Materials Project"], "adds_to_formation_energy_eV": 0.59}}, "ground_state": {"method": "r²SCAN", "program": "our DFT code", "energy_above_hull_meV_per_atom": 13, "magnetic_order": "none"}, "notes_on_the_results": {"notes": ["Charges from +1 to −1 were calculated, in a supercell of 80 atoms whose images lie 12.0 Å apart. There, at one mean-value k-point, away from Γ, VASP relaxed ten defect structures with PBEsol, and then, with r²SCAN, the best at each charge that the defect held. A relaxation stops, often at its first step in the second functional, once it is predicted to gain under 4 meV more in the first or 8 meV in the second, and that gain is counted. One that runs out of steps may have up to 50 meV left. The size correction (after Kumagai and Oba) uses a static permittivity of 8.5 to 8.9 by axis. Of two sites it is on the one that is lowest at a charge of +1, by 0.13 eV in PBEsol. Its other charges were started only there, and on another site its levels may differ.", "Aligned by the mean electrostatic potential, HSE06's valence-band top lies 0.48 eV below r²SCAN's, and its conduction-band bottom 0.21 eV above r²SCAN's, whose gap is 2.16 eV with the supercell's settings. Unless it is said below, a deep level stays put while those edges move, so its depth changes by that edge's shift.", "The level (+1/0) is shallow: no deeper state of its electron was found by a search that began in PBEsol, and a hydrogen-like model with a calculated band mass of 0.2 free-electron masses binds it by roughly 0.037 eV. No negative state was found to be stable in the gap (though the crossing (+1/−1) lies only 0.18 eV inside the conduction band).", "At a charge of +1, it has 4 S at 2.33 to 2.39 Å, where Ag had 4 S at 2.52 to 2.55 Å.", "At a charge of −1 it or the atoms near it can rearrange, but the best such structure that was found misses being stable by 0.40 eV where it comes nearest: it has 4 S at 2.28 to 2.40 Å, where Ag had 4 S at 2.52 to 2.55 Å, and one Ga atom has moved 1.5 Å off its site.", "These energies put the crystal 13 meV per atom above its competing phases of other formulas, which is within the functional's error, so it is taken as level with them, which narrows the chemical potentials' range or fixes them.", "At a charge of −1 the extra electrons spread widely from each of the search's usual starting structures that settled in PBEsol, whose conduction band lies too low. So three distorted starting structures were relaxed again at a k-point where that band lies 0.37 eV higher. The lowest structure that kept those electrons localised was relaxed in r²SCAN at the usual k-point, and kept them there too.", "With the Fermi level less than 1.22 eV above the valence-band top its energy is below zero, so it would form until it had pushed the Fermi level back.", "Only the nearest neighbours are listed, so longer bonds may be left out. HSE06 often makes so wide a gap too narrow, by a few tenths of an eV or, in the widest, by over 2 eV, so levels may lie further from one edge or both than is given, and one just inside the true gap may be missed. The edges' error also passes into the formation energies of charged states, and of those with a shallow or localised carrier."]}, "run_times": {"this_property": ["Our DFT code, r²SCAN single point (20 atoms, 24 k-points): 15 s on 4 vCPUs (AMD EPYC 9R45).", "Our DFT code, HSE06 single point (20 atoms, 24 k-points): 3.4 min on 16 vCPUs (AMD EPYC).", "Our DFT code, r²SCAN single point with band energies (20 atoms, 75 k-points, bands at 4 k-points): 51 s on 4 vCPUs (AMD EPYC 9R45).", "Our DFT code, r²SCAN DFPT Γ-point phonons, permittivity and Born charges with their ground state (20 atoms, 36 k-points, further k-points of its own for the field's response): 3.8 min on 16 vCPUs (AMD EPYC).", "pydefect, finite-size charge corrections, 13 runs: 2 to 3 s each on 4 vCPUs, summing to 32 s.", "Its runs, timed or not, include those on the perfect crystal, and any on an element, but not those behind its hull of competing phases."]}}